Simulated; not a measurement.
{"formula": "TiSe2", "space_group": "P-3m1", "property": "Seebeck coefficient against doping and temperature", "of": {"carriers": "electrons"}, "method": {"name": "Boltzmann equation at a constant relaxation time, on r²SCAN's bands with spin–orbit coupling and without rVV10", "program": "The DFT code and BoltzTraP2 26.3.1", "known_error": "In our tests on six undoped semimetals at 300 K, it had the wrong sign in four, and missed the measured coefficients by 9 to 177 μV/K. Our only test on a doped crystal whose bands overlap by over 0.1 eV in r²SCAN was Cu₃SbSe₄, which is really a semiconductor, and there it missed measured coefficients by up to 340 μV/K."}, "notes": ["BoltzTraP2 interpolated the bands from 568 k-points that symmetry leaves distinct, and misses further points near the edges by about 7 meV.", "Each mass is that of one parabolic band with as many electrons and the same conductivity or Seebeck coefficient. Those are of the electrons alone, and count the undoped crystal's own among them.", "The values without an axis are for grains of all orientations side by side.", "While one sign of carrier conducts, the coefficient depends on how the relaxation time changes with energy, and not on its length. The second set of values has scattering in proportion to the density of states, which in doped crystals missed measurements by more, nearly always falling short, and sometimes had the wrong sign. Among undoped semimetals it had the measured sign in CoSi, NbP, NbAs and TaAs, but on r²SCAN's bands not in Fe₂VAl.", "Doping only moves the Fermi level in the static crystal's bands, which is crude at 10²¹ per cm³. Phonon drag and polarons are left out, and whether the crystal can be so doped or so heated isn't calculated."], "caution": "Some of these results are doubtful; see the notes after them.", "structure": {"cell": {"a": 3.543, "c": 6.083}, "sites": [["Ti", "1a", 0, 0, 0], ["Se", "2d", "1/3", "2/3", 0.2501]], "relaxed_in": "r²SCAN+rVV10", "starting_structure": "a measured one from the Crystallography Open Database"}, "values": {"net_doping_per_cm3": [1e+18, 1e+19, 1e+20, 1e+21], "seebeck_coefficient_microvolt_per_K": {"300 K": [-15, -15, -18, -33], "600 K": [-19, -19, -24, -50], "900 K": [-16, -16, -21, -53]}, "seebeck_coefficient_with_scattering_by_density_of_states_microvolt_per_K": {"300 K": [24, 24, 21, 8], "600 K": [49, 49, 47, 24], "900 K": [55, 55, 55, 42]}, "seebeck_coefficient_by_axis_microvolt_per_K": {"a": {"300 K": [-16, -16, -19, -34], "600 K": [-24, -24, -29, -53], "900 K": [-24, -25, -29, -58]}, "c": {"300 K": [-3, -4, -10, -19], "600 K": [33, 32, 25, -13], "900 K": [63, 63, 58, 16]}}, "conductivity_over_relaxation_time_1e18_per_ohm_m_s": {"300 K": [51, 51, 52, 71], "600 K": [57, 57, 58, 73], "900 K": [65, 65, 66, 76]}, "conductivity_over_relaxation_time_by_axis_1e18_per_ohm_m_s": {"a": {"300 K": [71, 71, 73, 98], "600 K": [78, 78, 80, 100], "900 K": [88, 88, 89, 110]}, "c": {"300 K": [12, 12, 12, 15], "600 K": [15, 15, 14, 15], "900 K": [19, 19, 18, 17]}}, "undoped_seebeck_coefficient_microvolt_per_K": {"300 K": -15, "600 K": -19, "900 K": -16}, "undoped_seebeck_coefficient_with_scattering_by_density_of_states_microvolt_per_K": {"300 K": 24, "600 K": 49, "900 K": 55}, "undoped_seebeck_coefficient_by_axis_microvolt_per_K": {"a": {"300 K": -16, "600 K": -24, "900 K": -24}, "c": {"300 K": -3, "600 K": 33, "900 K": 63}}, "undoped_conductivity_over_relaxation_time_1e18_per_ohm_m_s": {"300 K": 51, "600 K": 57, "900 K": 65}, "undoped_conductivity_over_relaxation_time_by_axis_1e18_per_ohm_m_s": {"a": {"300 K": 71, "600 K": 78, "900 K": 88}, "c": {"300 K": 12, "600 K": 15, "900 K": 19}}, "undoped_carriers_of_each_sign_per_cm3": {"300 K": 3.8e+20, "600 K": 4.7e+20, "900 K": 5.9e+20}, "fermi_level_above_the_conduction_band_bottom_eV": {"300 K": [0.1, 0.1, 0.11, 0.19], "600 K": [0.08, 0.08, 0.09, 0.17], "900 K": [0.06, 0.06, 0.07, 0.15]}, "conductivity_mass_in_electron_masses": {"300 K": [0.6, 0.61, 0.62, 0.7], "600 K": [0.67, 0.67, 0.68, 0.74], "900 K": [0.75, 0.75, 0.76, 0.81]}, "seebeck_mass_in_electron_masses": {"300 K": [1.9, 2.0, 2.0, 2.4], "600 K": [2.2, 2.2, 2.2, 2.4], "900 K": [2.3, 2.3, 2.3, 2.4]}, "highest_power_factor_over_relaxation_time_1e10_W_per_m_K2_s": {"300 K": 7.6, "600 K": 18, "900 K": 21}, "doping_at_that_power_factor_per_cm3": {"300 K": 1e+21, "600 K": 1e+21, "900 K": 1e+21}, "seebeck_coefficient_at_that_power_factor_microvolt_per_K": {"300 K": -33, "600 K": -50, "900 K": -53}, "overlap_of_these_bands_eV": 0.53}, "ground_state": {"method": "r²SCAN+rVV10", "program": "dft", "energy_above_hull_meV_per_atom": 0, "magnetic_order": "none"}, "notes_on_the_results": {"notes": ["The undoped crystal's own electrons and holes change the coefficient by 10 μV/K or more up to 10²¹ per cm³ at 300 K, up to 10²¹ at 600 K and up to 10²¹ at 900 K, and the second set's often at heavier doping and lower temperature too. Those values hang on the overlap, and on giving electrons and holes the same relaxation time. r²SCAN can close a real gap. HSE06 gives these bands no gap.", "The bands have an overlap of 0.53 eV, against an overlap of 0.37 eV without spin–orbit coupling. A narrow gap or an overlap can change much with the method, and these results with it.", "Within 0.3 eV of their bottom, the conduction bands have minima at L (3 valleys). Valleys with a barrier of under 15 meV between them count as one.", "If the real crystal has a gap, even HSE06 may leave it too narrow or closed, since the structure was relaxed without one, which can move the bonds that set it.", "The undoped values hang on the overlap, and the coefficient above all on the assumption that electrons and holes have the same relaxation time. At 300, 600 and 900 K the two sets disagree even in its sign, so the bands alone don't settle it.", "The highest power factor is sought among the dopings of 10¹⁷ to 10²¹ per cm³ that give the coefficient the carriers' own sign, and leave the Fermi level within 0.5 eV of the overlap. At 300, 600 and 900 K it is still rising at one of those limits. At 300, 600 and 900 K its coefficient is under 100 μV/K in size, so the carriers' own conduction of heat would leave a poor thermoelectric.", "The remaining notes are on the crystal's structure and ground state.", "Only estimates put some other structures of this formula higher, so one may still be lower. They rest on stored DFT results in the DFT code's r²SCAN, shifted by a fit to the scale of the DFT code's r²SCAN+rVV10. Only the shift depends on structures that a learned potential relaxed."]}, "run_times": {"this_property": ["r²SCAN single point, 2 runs (3 atoms): 2 s (196 k-points) and 9 s (3,600 k-points) on 4 vCPUs (AMD EPYC).", "r²SCAN single point with band energies, 2 runs (3 atoms, 847 k-points): 5 s (bands at 26 k-points) and 9 s (bands at 348 k-points) on 4 vCPUs (Intel Xeon).", "r²SCAN single point with band energies (3 atoms, 847 k-points, bands at 1,356 k-points): 10 s on 16 vCPUs (AMD EPYC).", "r²SCAN+SOC single point with band energies, 3 runs (3 atoms, 972 k-points): from 13 s (bands at 76 k-points) to 23 s (bands at 244 k-points) on 16 vCPUs, summing to 58 s.", "BoltzTraP2, band interpolation and Boltzmann transport (3 atoms, 6 bands, 568 irreducible k-points): 11 s on 4 vCPUs (AMD EPYC).", "BoltzTraP2, band interpolation and search for valleys (3 atoms, 6 bands, 568 irreducible k-points): 8 s on 4 vCPUs (AMD EPYC).", "Together these used 21 vCPU-minutes."]}}